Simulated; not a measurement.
{"formula": "Rb2InTiCl6", "space_group": "P2_1/c", "property": "Bader charges", "method": {"name": "r²SCAN+U+rVV10 (U = 1.4 eV on Ti), with Bader's analysis of the density", "program": "our DFT code", "known_error": "In our tests on over 100 crystals, our DFT code's and VASP's mean charges of an element differed by 0.01 e in the median, and by about 0.3 e at most, in perchlorates, where our DFT code's match a calculation with all the electrons."}, "notes": ["A Bader charge is not an oxidation state: in a salt it's usually smaller, and in an alloy it also counts how the atoms share the space.", "Our own script averages the atoms' charges, and gives any maximum of the density on a bond between two like atoms of a non-metal or metalloid to those atoms.", "The remaining notes are on the crystal's structure and ground state.", "In our tests on five chlorides and bromides, the gap in r²SCAN with a U was up to 1.5 eV too narrow.", "r²SCAN+U+rVV10 can choose the wrong magnetic order, or give one to a crystal that really has none.", "A U can give moments to a compound with one d electron that really has none, as it does the metal SrVO₃, and VO₂, whose ions really pair."], "caution": "The crystal's structure or ground state is in some doubt; see the notes after the results.", "structure": {"cell": {"a": 7.125, "b": 7.832, "c": 12.781, "beta": 123.92}, "sites": [["Rb", "4e", 0.2884, 0.0792, 0.7564], ["In", "2a", 0, 0, 0], ["Ti", "2d", 0.5, 0, 0.5], ["Cl", "4e", 0.1927, 0.0179, 0.278], ["Cl", "4e", 0.2505, 0.6604, 0.038], ["Cl", "4e", 0.3815, 0.2276, 0.0438]], "relaxed_in": "r²SCAN+U+rVV10 (U = 1.4 eV on Ti)", "starting_structure": "a calculated one from the Alexandria database"}, "values": {"mean_charges_e": {"Rb": 0.88, "In": 0.83, "Ti": 1.92, "Cl": -0.75}, "mean_basin_volumes_Å3": {"Rb": 28.1, "In": 28.5, "Ti": 9.6, "Cl": 33.1}}, "ground_state": {"method": "r²SCAN+U+rVV10", "program": "our DFT code", "energy_above_hull_meV_per_atom": 34, "magnetic_order": "ferromagnetic", "kind_of_order_is_decided_in_this_method": false}, "notes_on_the_results": {"notes": ["The remaining notes are on the crystal's structure and ground state.", "The magnetic order is undecided, since the lowest states are too close to rank with confidence. The spins lie 7.1 Å or more apart and hardly couple, so they would be paramagnetic at all but the lowest temperatures."]}, "run_times": {"this_property": ["Our DFT code, r²SCAN+U+rVV10 single point with Bader charges (20 atoms, 72 k-points, spin-polarised): 66 s on 16 vCPUs (Intel Xeon)."]}}